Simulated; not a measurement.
{"formula": "Rb2RuCl5F", "space_group": "I4mm", "property": "relaxed structure and formation energy", "method": {"name": "r²SCAN+rVV10", "program": "dft"}, "notes": ["A learned potential took the relaxation's first steps, and DFT finished it. No distortion of lower symmetry was looked for, except any that an order of spins or orbitals brings, so the crystal may be unstable against one.", "The hull is built from a list of measured and predicted phases of these elements, in the same method. Most of those were relaxed by a learned potential and then loosely by DFT, which in a few left the potential's cell as it was.", "In our tests the cohesive energies of 22 transition metals missed by 0.4 eV per atom on average, and a compound carries its elements' errors in proportion.", "A label such as Cl1 counts that element's sites, in the structure's order.", "The formation energy is relative to bcc Rb, hcp Ru, Cl₂ molecules and F₂ molecules.", "Our list of phases has no other structure of this formula, so none was compared.", "Its gap is called direct or indirect in the zone of the magnetic cell, which is twice as large as the crystal's primitive cell and folds its bands.", "Without a U, the gap in r²SCAN+rVV10 of a compound with moments on an open d shell can be several times too narrow.", "The calculation leaves out spin–orbit coupling, which is strong on Ru, and can change or remove the moments, and with them the order and any gap.", "r²SCAN+rVV10 can choose the wrong magnetic order, or give one to a crystal that really has none."], "values": {"formation_energy_eV_per_atom": -1.743, "energy_above_hull_meV_per_atom": 12, "cohesive_energy_eV_per_atom": 3.5, "band_gap_eV": 0.59, "gap_is_direct": false, "least_direct_gap_eV": 0.62, "density_g_per_cm3": 3.39, "volume_Å3_per_atom": 25.51, "magnetic_order": "antiferromagnetic", "kind_of_order_is_decided_in_this_method": true, "net_moment_μB_per_formula_unit": 0.0, "dimensions_of_bonding": 3, "is_polar": true, "nearest_neighbours_Å": {"Ru–F": 1.9, "Ru–Cl": 2.28, "Rb–Cl": 3.4}, "neighbours": {"Rb": "10 Cl (4 at 3.40, 4 at 3.41 and 2 at 3.51 Å) and 2 F at 3.54 Å [RbCl₁₀F₂ cuboctahedron]", "Ru": "1 F at 1.90 Å and 5 Cl (1 at 2.28 and 4 at 2.35 Å) [RuFCl₅ octahedron]", "Cl1": "1 Ru at 2.28 Å and 4 Rb at 3.51 Å", "Cl2": "1 Ru at 2.35 Å and 4 Rb (2 at 3.40 and 2 at 3.41 Å)", "F": "1 Ru at 1.90 Å and 4 Rb at 3.54 Å"}, "lowest_mixture_of_other_formulas": [{"formula": "Rb2RuCl6", "space_group": "I4/mmm", "share_of_atoms": 0.833, "formation_energy_eV_per_atom": -1.579, "structure_is_by_analogy": true}, {"formula": "Rb2RuF6", "space_group": "P-3m1", "share_of_atoms": 0.167, "formation_energy_eV_per_atom": -2.638, "structure_is_from": "OQMD"}], "energy_above_that_mixture_meV_per_atom": 12}, "structure": {"cell": {"a": 7.026, "c": 9.302}, "sites": [["Rb", "4b", 0, 0.5, 0], ["Ru", "2a", 0, 0, 0.2476], ["Cl", "2a", 0, 0, 0.0023], ["Cl", "8c", 0.2368, 0.2368, 0.2505], ["F", "2a", 0, 0, 0.4518]], "relaxed_in": "r²SCAN+rVV10", "before_relaxation": {"source": "a calculated one from the Alexandria database", "space_group": "I4mm", "cell": {"a": 7.236, "c": 9.755}, "sites": [["Rb", "4b", 0, 0.5, 0], ["Ru", "2a", 0, 0, 0.2476], ["Cl", "2a", 0, 0, 0.0109], ["Cl", "8c", 0.2311, 0.2311, 0.2508], ["F", "2a", 0, 0, 0.447]]}}, "notes_on_the_results": {"on_the_method": {"known_error": "On compounds with a large volume per atom in our tests, it missed measured formation enthalpies by 0.06 eV per atom and volumes by 1.7% on average. Its competing phases and elements may have used any of our builds. Put on one zero, their energies agreed within 0.13 meV per atom in nine of ten, but about one magnetic run in fifty ended in another state."}}, "run_times": {"relaxation_and_ground_state": ["The learned potential PET-MAD, first guess at the structure, which DFT may not use (9 atoms): 10 s on 4 vCPUs (Intel Xeon).", "r²SCAN+rVV10 single point, 8 runs: from 9 s (9 atoms, 72 k-points, light settings) to 38 s (9 atoms, 6×6×6 k-mesh, spin-polarised) on 4 vCPUs (Intel Xeon), summing to 2.6 min.", "r²SCAN+rVV10 single point, 3 runs (18 atoms, spin-polarised): from 9 s (48 k-points, light settings) to 25 s (96 k-points) on 16 vCPUs (Intel Xeon), summing to 52 s.", "r²SCAN+rVV10 relaxation (9 atoms, 75 k-points, spin-polarised, 6 steps): 10 s on 16 vCPUs (Intel Xeon).", "r²SCAN+rVV10 single point with band energies, 2 runs (18 atoms, 96 k-points, spin-polarised): 20 s (bands at 10 k-points) and 99 s (bands at 40 k-points) on 16 vCPUs (Intel Xeon).", "Together these used 59 vCPU-minutes."]}}